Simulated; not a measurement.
{"formula": "C6H6CdN4", "space_group": "P-1", "property": "spin–orbit splittings at the band edges", "method": {"name": "r²SCAN with spin–orbit coupling", "program": "dft", "known_error": "In our tests on 11 semiconductors with no atom heavier than tellurium, r²SCAN's split-off energies were typically 5% under the measured ones (in Carrier and Wei, arXiv:cond-mat/0403409), while its gaps are usually too narrow, and its spin splittings have had only one test against measurement (Sakano et al., arXiv:1205.3005)."}, "notes": ["The bands, and so the gap, were made self-consistent with spin–orbit coupling, with no atom moved.", "The crystal has an inversion, which with time reversal keeps every level twofold, so no band's spins are split.", "Coordinates of k are in the reciprocal axes of the conventional cell.", "The remaining notes are on the crystal's structure and ground state.", "The gap in r²SCAN+rVV10 is typically 20 to 30% too narrow, by our tests."], "caution": "The crystal's structure or ground state is in some doubt; see the notes after the results.", "values": {"r²SCAN_gap_without_the_coupling_eV": 4.76, "r²SCAN_gap_with_the_coupling_eV": 4.76, "valence_top_at": "zone-boundary point k = (0.5, 0.5, 0.5)", "conduction_bottom_at": "near k = (0.42, 0.17, 0.33)", "valence_spin_splitting_meV": 0, "valence_spin_splitting_coefficient_α_eV_Å": 0, "conduction_spin_splitting_meV": 0, "conduction_spin_splitting_coefficient_α_eV_Å": 0}, "structure": {"cell": {"a": 8.02, "b": 8.535, "c": 13.694, "alpha": 88.8, "beta": 77.57, "gamma": 63.37}, "sites": [["Cd", "1a", 0, 0, 0], ["Cd", "1h", 0.5, 0.5, 0.5], ["Cd", "2i", 0.2652, 0.1163, 0.2987], ["C", "2i", 0.0343, 0.6831, 0.6304], ["C", "2i", 0.1129, 0.0418, 0.7561], ["C", "2i", 0.1913, 0.1979, 0.8407], ["C", "2i", 0.1679, 0.1426, 0.5849], ["C", "2i", 0.2148, 0.2427, 0.7439], ["C", "2i", 0.2338, 0.5739, 0.9109], ["C", "2i", 0.2584, 0.0817, 0.1408], ["C", "2i", 0.2664, 0.5398, 0.1779], ["C", "2i", 0.3223, 0.8635, 0.3653], ["C", "2i", 0.4348, 0.2297, 0.3463], ["C", "2i", 0.4138, 0.4579, 0.8593], ["C", "2i", 0.4206, 0.6886, 0.9223], ["N", "2i", 0.1264, 0.0733, 0.8474], ["N", "2i", 0.1642, 0.1421, 0.6913], ["N", "2i", 0.188, 0.5804, 0.591], ["N", "2i", 0.2179, 0.0637, 0.0669], ["N", "2i", 0.2401, 0.7173, 0.9502], ["N", "2i", 0.3675, 0.7309, 0.4014], ["N", "2i", 0.4889, 0.3065, 0.389], ["N", "2i", 0.4698, 0.4668, 0.1327], ["H", "2i", 0.0718, 0.9463, 0.7335], ["H", "2i", 0.0563, 0.2664, 0.5691], ["H", "2i", 0.101, 0.5656, 0.9208], ["H", "2i", 0.1446, 0.0337, 0.5627], ["H", "2i", 0.217, 0.2449, 0.9056], ["H", "2i", 0.1907, 0.6669, 0.15], ["H", "2i", 0.2595, 0.3353, 0.7078], ["H", "2i", 0.2142, 0.4505, 0.1569], ["H", "2i", 0.2428, 0.5539, 0.2594], ["H", "2i", 0.3074, 0.1258, 0.5426], ["H", "2i", 0.4701, 0.3322, 0.8178], ["H", "2i", 0.4755, 0.7767, 0.9396]], "relaxed_in": "r²SCAN+rVV10", "starting_structure": "a measured one from the Crystallography Open Database"}, "ground_state": {"method": "r²SCAN+rVV10", "program": "dft", "energy_above_hull_meV_per_atom": 231, "magnetic_order": "none"}, "notes_on_the_results": {"notes": ["Without the coupling, neither edge is a threefold level that lies clear of the other bands, so no split-off energy is given.", "The remaining notes are on the crystal's structure and ground state.", "Its volume ends 7% smaller than in the measured structure from which it began."]}, "run_times": {"this_property": ["r²SCAN single point, 2 runs (68 atoms): 11 s (18 k-points) and 41 s (60 k-points) on 16 vCPUs (AMD EPYC).", "r²SCAN single point with band energies, 2 runs (68 atoms, 18 k-points): 26 s (bands at 53 k-points) and 51 s (bands at 96 k-points) on 16 vCPUs (AMD EPYC).", "r²SCAN+SOC single point with band energies (68 atoms, 18 k-points, with a search for the band edges over many further k-points): 49 s on 16 vCPUs (AMD EPYC).", "Together these used 47 vCPU-minutes."]}}